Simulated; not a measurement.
{"compound": "Al2Cu2(OiPr)10", "formula": "C30H70Al2Cu2O10", "g_per_mol": 771.9, "ligands_with_charges_guessed_from_their_bond_lengths": {"OiPr": "CC(C)[O-], bound 4 by 1 O, 6 by 1 O to 2 metal atoms"}, "crystal": "The start is a measured structure (at 293 K, Michael Veith et al., 2008, doi:10.1021/ic701729y; COD 4304250). Some of its sites were disordered, and only one of each was kept. As it's used here, it's in P2_1/c and is made of molecules, with 2 C30H70Al2Cu2O10 in a primitive cell.", "method": "Plane-wave PAW DFT in VASP 6.6.1, at 520 eV, without spin–orbit coupling. rev-vdW-DF2 relaxed the crystal, with its cell and in its starting symmetry unless a mode at Γ proved clearly unstable, and the free molecule. r²SCAN-D4, r²SCAN+rVV10 and, in all but the dearest crystals, PBE0-D4 are single points on those structures. The compound is taken to stay this crystal and to evaporate whole: melting, other crystal forms, the loss of a ligand and decomposition weren't calculated, so a value doesn't show that it can be sublimed. Each molecule is in a cube that keeps it over 9 Å from its images, with a dipole correction. The crystal's k-mesh is 2×2×1 for its energies, in a primitive cell of 10.0×13.0×15.8 Å, and repeats over at least 10.5 Å for its relaxation. PBE0's exact exchange is cut off at 7 Å in both phases. No larger or smaller molecule was tried in the vapour. Its vibrations weren't calculated, so it has no vapour pressure, and the crystal's stability is untested.", "known_errors": ["In a check against measurements, rev-vdW-DF2 met our marks for enthalpies and temperatures, but missed our mark for changes between like compounds. They're mostly halides, carbonyls, cyclopentadienyls and β-diketonates, with no amide or alkoxide. Some vibrations, single points and gases' shapes were redone after its first scores.", "On 69 measured crystals the enthalpy's mean error was 13% in rev-vdW-DF2, 13% in r²SCAN-D4, 19% in r²SCAN+rVV10 and 11% in PBE0-D4, with biases of +8%, +3%, +17% and +3%. Part of that is the measurements', as two of one compound differ by 13% on average, in the 39 that have several. In rev-vdW-DF2 the change between 92 like pairs was off by 14 kJ/mol (81% of its mean size), with the right sign in 40 of the 53 changes of 10 kJ/mol or more.", "On 29, the kelvins at which a measured pressure is reached were off by 8%, 12%, 8% and 12%, in that order of methods, and the pressures by a mean 1.0, 1.6, 1.0 and 1.7 powers of ten. For the 16 metal-organics, hypothetical packings included, log10 of the calculated pressure over the measured one averaged +1.2, +1.9, +0.1 and +2.4, and 9 M(acac)3's entropies of sublimation were 12 to 20% too high, which r²SCAN+rVV10's high enthalpies offset.", "Hypothetical packings were off by 24% in 25 enthalpies and 15% in 6 temperatures, in rev-vdW-DF2. The worst temperature, ZrBr4's, was off by -44%.", "A second DFT program, our DFT code, repeated 44 early crystals' static energies on the same structures. It differed by a mean 1.5% in r²SCAN+rVV10, but was always lower in rev-vdW-DF2: by 4 to 7% for compounds with carbon, and by up to 18% for halides.", "In small crystals, 680 eV (six tested) or finer grids (five) moved the static energies by 0.6% at most. Another 3 Å on the least vacuum and the mesh's least repeat (eleven) moved them by up to 0.3%, or 2% in SbI3. A larger cell for the vibrations moved six crystals' entropies by up to 1.6%, and their lowest optical modes by up to 7%, but in 39 whose first cell had forces of over 0.04 eV/Å it moved the entropy by up to 6%, and in 17 of those a low mode by 10 to 58%. ", "For a random 30 early molecules of over 35 atoms, a longer search of the gas's shapes, from another seed, gained at most 0.6 kJ/mol (0.3% of the static energy). "], "spin": {"net_unpaired_electrons": "0 (opposed spins)", "about": "The lowest that was found in r²SCAN, for the molecule in its starting shape. It's held in both phases, with the crystal's molecules parallel. The others may differ in a metal's own spin, and so needn't be a ladder of couplings.", "others_in_kJ_per_mol_above_it": {"2": 4, "0": 47}}, "sublimation": [{"change": "Al2Cu2(OiPr)10, crystal → Al2Cu2(OiPr)10, gas", "static_energy_kJ_per_mol": {"rev-vdW-DF2": 196.4, "r²SCAN-D4": 170.8, "r²SCAN+rVV10": 199.5, "PBE0-D4": 162.5, "range": "37.0 kJ/mol, 20% of their mean size"}, "enthalpy_at_298_K_kJ_per_mol_guessed_as_2RT_less": {"rev-vdW-DF2": 191.5, "r²SCAN-D4": 165.9, "r²SCAN+rVV10": 194.6, "PBE0-D4": 157.5, "range": "37.1 kJ/mol, 21% of their mean size"}}], "parts_of_the_first_static_energy_kJ_per_mol": {"parting_the_rigid_molecules_in_rev-vdW-DF2": 213.8, "their_relaxing_in_the_gas_in_rev-vdW-DF2": -17.4, "the_D4_term_of_r²SCAN-D4": 122.6, "the_D4_term_of_PBE0-D4": 189.9}, "in_rev-vdW-DF2": {"mean_bonds_Å": {"measured": {"Al–O": 1.737, "Cu–O": 1.934, "Cu to Cu (bridged, and perhaps no bond)": 2.898}, "relaxed_crystal": {"Al–O": 1.771, "Cu–O": 1.958, "Cu to Cu (bridged, and perhaps no bond)": 2.963}, "gas": {"Al–O": 1.769, "Cu–O": 1.96, "Cu to Cu (bridged, and perhaps no bond)": 2.962}}, "crystal": {"density_g_per_cm3": 1.256, "short_contacts_between_molecules_Å": {"O···H": 2.44, "H···H": 2.2, "C···H": 2.87, "Al···C": 4.35}, "space_group": "P2_1/c", "hall_symbol": "-P 2ybc", "cell_Å_and_degrees": [9.981, 15.811, 15.856, 90.0, 125.358, 90.0], "fractional_sites": "Cu 0.8944 0.5630 0.9186; Al 0.6845 0.6842 0.7689; O 0.6869 0.7856 0.8103; O 0.5473 0.6756 0.6369; O 0.6654 0.6043 0.8435; O 0.8908 0.6447 0.8239; O 0.8741 0.4660 0.9851; C 0.7271 0.9278 0.7746; C 0.8588 0.8763 0.9569; C 0.4353 0.6398 0.4610; C 0.2841 0.6044 0.5398; C 0.4221 0.6565 0.8256; C 0.6936 0.6486 0.0007; C 0.9824 0.7093 0.7276; C 0.8904 0.5560 0.6972; C 0.6853 0.3561 0.9650; C 0.8257 0.3441 0.8748; C 0.8032 0.8523 0.8479; C 0.4525 0.6138 0.5597; C 0.5826 0.6081 0.8943; C 0.9742 0.6276 0.7753; C 0.7541 0.4038 0.9147; H 0.6179 0.9498 0.7698; H 0.6889 0.9103 0.6964; H 0.8148 0.9808 0.8022; H 0.9150 0.8216 0.0093; H 0.7519 0.8972 0.9554; H 0.9496 0.9281 0.9885; H 0.3670 0.6999 0.4319; H 0.3687 0.5915 0.4001; H 0.5566 0.6496 0.4760; H 0.2960 0.5805 0.6090; H 0.2067 0.5596 0.4761; H 0.2213 0.6661 0.5188; H 0.3441 0.6276 0.7484; H 0.4478 0.7228 0.8178; H 0.3538 0.6564 0.8607; H 0.8055 0.6105 0.0510; H 0.6293 0.6541 0.0382; H 0.7284 0.7127 0.9927; H 0.0470 0.7591 0.7868; H 0.8575 0.7317 0.6670; H 0.0486 0.6990 0.6920; H 0.8848 0.4985 0.7344; H 0.9602 0.5407 0.6650; H 0.7649 0.5739 0.6329; H 0.6408 0.4010 0.9969; H 0.7811 0.3157 0.0281; H 0.5831 0.3148 0.9084; H 0.7308 0.2998 0.8180; H 0.8733 0.3792 0.8372; H 0.9273 0.3068 0.9393; H 0.9130 0.8313 0.8517; H 0.5151 0.5513 0.5853; H 0.5557 0.5420 0.9027; H 0.0994 0.6071 0.8377; H 0.6533 0.4404 0.8484"}, "gas": {"Al2Cu2(OiPr)10": {"search": "The learned potential OrbMol-v2 relaxed 96 shaken starts, with any groups turned, and no other isomer tried. DFT relaxed the shape that it has in the crystal's start, and the potential's lowest. The second ended lower, by 3.3 kJ/mol.", "ligand_atoms_at_bonding_distance": "Al has 4 O (×2); Cu has 4 O (×2)", "dipole_D_in_r²SCAN": 1.15, "structure_Å": "Cu 0.550 1.006 -1.099; Cu -0.843 -0.979 0.602; Al 2.373 3.011 -1.678; Al -2.237 -3.100 1.844; O 2.891 4.093 -2.911; O 3.288 3.094 -0.217; O -2.349 -3.670 3.463; O -3.180 -4.011 0.722; O 2.250 1.232 -2.033; O 0.577 2.981 -1.439; O -2.514 -1.336 1.555; O -0.528 -2.803 1.285; O 0.973 -0.444 0.155; O -1.248 0.511 -0.596; C 2.693 5.878 -4.493; C 2.822 3.468 -5.248; C 5.432 4.208 -0.368; C 4.265 3.809 1.843; C -2.276 -4.121 5.809; C -1.161 -2.062 4.857; C -5.036 -5.233 1.693; C -4.051 -5.836 -0.558; C 4.498 0.811 -2.824; C 2.802 -1.054 -2.582; C -0.691 4.993 -1.886; C 0.313 4.583 0.393; C -4.715 -1.172 2.546; C -3.298 0.882 2.101; C 0.291 -5.074 1.295; C -0.073 -3.830 -0.886; C 2.522 -1.162 1.894; C 1.009 0.836 2.252; C -2.090 1.336 -2.721; C -2.625 -0.998 -1.951; C 2.328 4.432 -4.171; C 4.092 4.113 0.358; C -1.537 -3.525 4.615; C -3.769 -5.300 0.842; C 3.322 0.262 -2.024; C -0.313 3.947 -0.844; C -3.693 -0.511 1.629; C 0.333 -3.729 0.579; C 1.812 0.019 1.242; C -2.358 0.441 -1.515; H 3.788 5.981 -4.553; H 2.330 6.550 -3.701; H 2.255 6.196 -5.452; H 2.520 2.436 -5.010; H 3.921 3.504 -5.308; H 2.407 3.731 -6.235; H 5.972 3.250 -0.280; H 6.062 5.004 0.061; H 5.272 4.426 -1.435; H 3.284 3.748 2.339; H 4.863 4.586 2.344; H 4.775 2.839 1.967; H -3.207 -3.559 5.990; H -2.542 -5.168 5.606; H -1.659 -4.083 6.721; H -0.612 -1.654 3.994; H -2.071 -1.457 5.007; H -0.523 -1.958 5.750; H -5.769 -4.560 1.219; H -5.496 -6.229 1.798; H -4.799 -4.852 2.698; H -3.123 -5.887 -1.147; H -4.494 -6.843 -0.517; H -4.752 -5.164 -1.079; H 4.851 1.767 -2.410; H 4.210 0.968 -3.875; H 5.335 0.096 -2.793; H 1.966 -1.426 -1.973; H 3.599 -1.815 -2.576; H 2.461 -0.916 -3.621; H -1.117 4.521 -2.784; H 0.199 5.567 -2.188; H -1.434 5.695 -1.476; H 0.641 3.818 1.111; H -0.414 5.244 0.889; H 1.192 5.189 0.116; H -5.630 -0.560 2.591; H -4.988 -2.171 2.175; H -4.310 -1.275 3.565; H -2.544 1.320 1.430; H -4.177 1.545 2.121; H -2.878 0.829 3.118; H 0.553 -4.959 2.358; H -0.713 -5.523 1.227; H 1.007 -5.771 0.833; H 0.005 -2.846 -1.374; H 0.593 -4.526 -1.422; H -1.111 -4.186 -0.972; H 3.093 -1.732 1.146; H 1.792 -1.834 2.374; H 3.222 -0.804 2.665; H 1.674 1.272 3.015; H 0.475 1.659 1.753; H 0.268 0.200 2.768; H -1.933 2.380 -2.422; H -1.194 0.990 -3.266; H -2.946 1.297 -3.413; H -1.756 -1.393 -2.504; H -3.502 -1.039 -2.617; H -2.826 -1.661 -1.094; H 1.220 4.353 -4.121; H 3.579 5.096 0.261; H -0.595 -4.100 4.468; H -3.057 -5.991 1.346; H 3.645 0.120 -0.974; H -1.218 3.388 -0.537; H -4.124 -0.449 0.610; H 1.353 -3.315 0.643; H 2.569 0.688 0.785; H -3.248 0.832 -0.980"}}}, "run_times": ["r²SCAN single point on a molecule, to choose its spin, in VASP, 3 runs (114 atoms): 264 to 993 s each on 32 vCPUs (AMD EPYC, Intel Xeon).", "rev-vdW-DF2 relaxation of a crystal and its cell in VASP (228 atoms): 8,273 s on 32 vCPUs (AMD EPYC).", "single points on a crystal, up to r²SCAN+rVV10, in VASP (228 atoms): 2,068 s on 32 vCPUs (Intel Xeon).", "single points on a crystal, up to PBE0, in VASP (228 atoms): 31,118 s on 32 vCPUs (AMD EPYC).", "rev-vdW-DF2 single point on a molecule in its crystal's shape, in VASP (114 atoms): 949 s on 32 vCPUs (AMD EPYC).", "a search of a molecule's shapes, with the learned potential OrbMol-v2 (114 atoms): 1,014 s on 8 vCPUs (Intel Xeon).", "rev-vdW-DF2 relaxation of a molecule in VASP, 2 runs (114 atoms): 16,102 to 20,307 s each on 32 vCPUs (AMD EPYC).", "single points on a molecule, up to r²SCAN+rVV10, in VASP (114 atoms): 3,092 s on 32 vCPUs (AMD EPYC).", "single points on a molecule, up to PBE0, in VASP (114 atoms): 6,523 s on 32 vCPUs (AMD EPYC)."]}